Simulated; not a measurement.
{"formula": "AgGe2SbTe4", "space_group": "Fmm2", "property": "plasma frequency and Fermi velocity", "method": {"name": "r²SCAN+rVV10", "program": "The DFT code and BoltzTraP2 26.3.1", "known_error": "In our tests on 28 metals, its plasma frequencies missed the measured ones by 13% in the median and were mostly too high, most of all in the magnets Fe and FeSn, at 1.7 and 2.6 times the measured."}, "notes": ["The remaining notes are on the crystal's structure and ground state.", "r²SCAN+rVV10 puts Cu's and Ag's filled d levels too high, so such a compound's gap is typically 0.6 to 1.1 eV too narrow, and can close."], "caution": "Some of these results are doubtful; see the notes after them.", "structure": {"cell": {"a": 8.433, "b": 12.033, "c": 8.742}, "sites": [["Ag", "4a", 0, 0, 0], ["Ge", "8b", 0.25, 0.25, 0.2328], ["Sb", "4a", 0, 0, 0.4901], ["Te", "8c", 0, 0.2452, 0.9448], ["Te", "8d", 0.2439, 0, 0.715]], "relaxed_in": "r²SCAN+rVV10", "starting_structure": "a calculated one from the Alexandria database"}, "values": {"plasma_frequency_eV": null, "rms_fermi_velocity_1e5_m_per_s": null, "resistivity_times_mean_free_path_1e-16_ohm_m2": null}, "ground_state": {"method": "r²SCAN+rVV10", "program": "dft", "energy_above_hull_meV_per_atom": 40, "magnetic_order": "none"}, "notes_on_the_results": {"notes": ["BoltzTraP2 interpolated the bands from 3042 irreducible k-points. The sums over the Fermi surface are at 300 K, without spin–orbit coupling. The plasma frequency is Drude's, unscreened. All electrons are taken to have one mean free path λ, which isn't calculated. Correlations that make electrons heavier are left out. The figures below failed a check, so they are only a guide, and aren't given as values.", "The plasma frequency is 0.24 eV along c, 0.23 along a and 0.19 along b, with a root mean square of 0.22. The root-mean-square velocity is 3.05 × 10⁵ m/s. On their own k-mesh, these sums have 0.005 states per eV and atom at the Fermi level.", "The resistivity times λ is 2800 × 10⁻¹⁶ Ω m² along c, 3200 along a and 4600 along b, with a harmonic mean of 3400. A product of over 999 isn't given as a value, since it is only rough, and the k-mesh's noise can make it far too low.", "With under 0.02 states per eV and atom at the Fermi level the sums are unsure, since the k-meshes may miss or misjudge such small pockets of carriers. The valence and conduction bands overlap by next to nothing, if at all, so the number of carriers depends strongly on the temperature.", "A plasma frequency under 0.2 eV may be mostly the k-mesh's noise."]}, "run_times": {"this_property": ["r²SCAN+rVV10 single point with band energies, 10 runs (8 atoms, 200 k-points): from 15 s (bands at 79 k-points) to 65 s (bands at 1,521 k-points) on 16 vCPUs, summing to 5.1 min.", "BoltzTraP2, band interpolation and Boltzmann transport, 5 runs (8 atoms): from 3 s (5 bands, 79 irreducible k-points) to 49 s (6 bands, 3,042 irreducible k-points) on 4 vCPUs (Intel Xeon), summing to 69 s.", "Together these used 86 vCPU-minutes."]}}